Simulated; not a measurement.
{"formula": "BaSrAg2Bi2", "space_group": "P-3m1", "property": "plasma frequency and Fermi velocity", "method": {"name": "r²SCAN+rVV10", "program": "The DFT code and BoltzTraP2 26.3.1", "known_error": "In our tests on 28 metals, its plasma frequencies missed the measured ones by 13% in the median and were mostly too high, most of all in the magnets Fe and FeSn, at 1.7 and 2.6 times the measured."}, "caution": "Some of these results are doubtful; see the notes after them.", "values": {"plasma_frequency_eV": null, "rms_fermi_velocity_1e5_m_per_s": null, "resistivity_times_mean_free_path_1e-16_ohm_m2": null}, "structure": {"cell": {"a": 4.919, "c": 8.874}, "sites": [["Ba", "1a", 0, 0, 0], ["Sr", "1b", 0, 0, 0.5], ["Ag", "2d", "1/3", "2/3", 0.2754], ["Bi", "2d", "1/3", "2/3", 0.7428]], "relaxed_in": "r²SCAN+rVV10", "starting_structure": "a calculated one from the Open Quantum Materials Database"}, "ground_state": {"method": "r²SCAN+rVV10", "program": "dft", "energy_above_hull_meV_per_atom": 0, "magnetic_order": "none"}, "notes_on_the_results": {"notes": ["The sums over the Fermi surface are at 300 K, without spin–orbit coupling. The plasma frequency is Drude's, unscreened. All electrons are taken to have one mean free path λ, which isn't calculated. Correlations that make electrons heavier are left out. The figures below failed a check, so they are only a guide, and aren't given as values.", "The plasma frequency is 0.33 eV in the ab plane and 0.09 along c, with a root mean square of 0.27. The root-mean-square velocity is 4.95 × 10⁵ m/s. On their own k-mesh, these sums have 0.004 states per eV and atom at the Fermi level.", "The resistivity times λ is 2800 × 10⁻¹⁶ Ω m² in the ab plane and 17000 along c, with a harmonic mean of 3900. A product of over 999 isn't given as a value, since it is only rough, and the k-mesh's noise can make it far too low.", "With under 0.02 states per eV and atom at the Fermi level the sums are unsure, since the k-meshes may miss or misjudge such small pockets of carriers.", "A plasma frequency under 0.2 eV may be mostly the k-mesh's noise.", "A check of the slopes at some points suggests that the interpolation makes the plasma frequency about 4% too high.", "The remaining notes are on the crystal's structure and ground state.", "The crystal's relaxation began in space group P3m1 with 6 atoms in the primitive cell, and ended within 0.03 Å of the higher symmetry of space group P-3m1.", "The ground state's bands, in r²SCAN+rVV10, touch or overlap only slightly, and that functional can close a real gap."]}, "run_times": {"this_property": ["r²SCAN+rVV10 single point with band energies (6 atoms, 288 k-points, bands at 54 k-points): 22 s on 4 vCPUs (AMD EPYC).", "r²SCAN+rVV10 single point with band energies, 23 runs (6 atoms, 288 k-points): from 13 s (bands at 161 k-points) to 74 s (bands at 1,862 k-points) on 16 vCPUs (AMD EPYC), summing to 17 min.", "BoltzTraP2, band interpolation and Boltzmann transport, 5 runs (6 atoms, 4 bands): from 3 s (348 irreducible k-points) to 38 s (2,603 irreducible k-points) on 4 vCPUs, summing to 55 s.", "BoltzTraP2, band interpolation and Boltzmann transport, 2 runs (6 atoms, 4 bands): 3.5 min (7,191 irreducible k-points) and 20 min (14,892 irreducible k-points) on 32 vCPUs.", "Together these used 17 vCPU-hours."]}}